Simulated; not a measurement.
{"formula": "SrZn2Ti2O7", "space_group": "Imm2", "property": "infrared spectrum", "method": {"name": "r²SCAN, from the harmonic vibrations at Γ and the Born charges", "program": "dft", "known_error": "In our tests of r²SCAN on 200 measured infrared and Raman lines of 41 crystals, half of the frequencies were within 1.6% and nine in ten within 7%, soft ones worst, but no intensity was compared with a measurement."}, "notes": ["By symmetry, the optical modes are 5A2, seen in Raman spectra alone; and 11A1 + 6B1 + 11B2, seen in both Raman and infrared spectra.", "Only a few kinds of bond are examined in naming a mode's motion, so it may also stretch others.", "The lines are at their harmonic, transverse frequencies. Stability away from Γ wasn't calculated. Intensities are areas, averaged over directions and for a mole of the formula as it's written. A relative one has the largest as 100, and is null where symmetry forbids the line. Brackets give the direction of the field that is absorbed. Only the main shares of the kinetic energy are given.", "The remaining notes are on the crystal's structure and ground state.", "The gap in r²SCAN is typically 20 to 30% too narrow, by our tests."], "structure": {"cell": {"a": 3.667, "b": 16.133, "c": 4.933}, "sites": [["Sr", "2a", 0, 0, 0], ["Zn", "4d", 0, 0.2736, 0.4591], ["Ti", "4d", 0, 0.3876, 0.9656], ["O", "2b", 0, 0.5, 0.8488], ["O", "4d", 0, 0.1179, 0.3637], ["O", "4d", 0, 0.2668, 0.8646], ["O", "4d", 0, 0.3928, 0.3286]], "relaxed_in": "r²SCAN", "starting_structure": "a calculated one from the Alexandria database"}, "values": {"infrared_active_lines": 28, "strongest_line_cm-1": 318, "its_intensity_km_per_mol": 3760, "total_intensity_km_per_mol": 13690, "highest_polar_longitudinal_frequency_cm-1": 816, "lines": [{"frequency_cm-1": 112, "symmetry": "A1 (∥ c)", "relative_intensity": 0, "raman_active": true, "kinetic_energy": "Zn 59%, Sr 24%"}, {"frequency_cm-1": 118, "symmetry": "B1 (∥ a)", "relative_intensity": 1, "raman_active": true, "kinetic_energy": "Zn 51%, Sr 34%"}, {"frequency_cm-1": 126, "symmetry": "A2", "relative_intensity": null, "raman_active": true, "kinetic_energy": "Zn 44%, Ti 41%"}, {"frequency_cm-1": 129, "symmetry": "B2 (∥ b)", "relative_intensity": 0, "raman_active": true, "kinetic_energy": "O 44%, Ti 32%, Sr 18%"}, {"frequency_cm-1": 142, "symmetry": "A1 (∥ c)", "relative_intensity": 0, "raman_active": true, "kinetic_energy": "Zn 69%, Sr 25%"}, {"frequency_cm-1": 161, "symmetry": "A2", "relative_intensity": null, "raman_active": true, "kinetic_energy": "Zn 46%, Ti 37%, O 17%"}, {"frequency_cm-1": 162, "symmetry": "B2 (∥ b)", "relative_intensity": 0, "raman_active": true, "kinetic_energy": "Sr 56%, Zn 22%"}, {"frequency_cm-1": 169, "symmetry": "B1 (∥ a)", "relative_intensity": 1, "raman_active": true, "kinetic_energy": "Ti 43%, Sr 43%"}, {"frequency_cm-1": 173, "symmetry": "B2 (∥ b)", "relative_intensity": 21, "raman_active": true, "kinetic_energy": "O 44%, Zn 44%"}, {"frequency_cm-1": 174, "symmetry": "A1 (∥ c)", "relative_intensity": 6, "raman_active": true, "kinetic_energy": "O 39%, Sr 25%, Zn 20%"}, {"frequency_cm-1": 207, "symmetry": "B2 (∥ b)", "relative_intensity": 0, "raman_active": true, "kinetic_energy": "Zn 77%"}, {"frequency_cm-1": 247, "symmetry": "A1 (∥ c)", "relative_intensity": 2, "raman_active": true, "kinetic_energy": "O 60%, Ti 32%"}, {"frequency_cm-1": 296, "symmetry": "B1 (∥ a)", "relative_intensity": 3, "raman_active": true, "kinetic_energy": "O 91%"}, {"frequency_cm-1": 298, "symmetry": "A2", "relative_intensity": null, "raman_active": true, "kinetic_energy": "O 84%"}, {"frequency_cm-1": 308, "symmetry": "A1 (∥ c)", "relative_intensity": 0, "raman_active": true, "kinetic_energy": "O 94%"}, {"frequency_cm-1": 318, "symmetry": "B1 (∥ a)", "relative_intensity": 100, "raman_active": true, "kinetic_energy": "O 79%"}, {"frequency_cm-1": 321, "symmetry": "B2 (∥ b)", "relative_intensity": 37, "raman_active": true, "kinetic_energy": "Ti 50%, O 41%"}, {"frequency_cm-1": 324, "symmetry": "A1 (∥ c)", "relative_intensity": 3, "raman_active": true, "kinetic_energy": "O 82%"}, {"frequency_cm-1": 361, "symmetry": "B2 (∥ b)", "relative_intensity": 8, "raman_active": true, "kinetic_energy": "O 86%"}, {"frequency_cm-1": 367, "symmetry": "A1 (∥ c)", "relative_intensity": 9, "raman_active": true, "kinetic_energy": "O 82%"}, {"frequency_cm-1": 399, "symmetry": "B2 (∥ b)", "relative_intensity": 10, "raman_active": true, "kinetic_energy": "O 73%, Ti 21%"}, {"frequency_cm-1": 433, "symmetry": "A1 (∥ c)", "relative_intensity": 2, "raman_active": true, "kinetic_energy": "O 87%"}, {"frequency_cm-1": 456, "symmetry": "A2", "relative_intensity": null, "raman_active": true, "kinetic_energy": "O 89%", "motion": "stretches Ti–O"}, {"frequency_cm-1": 462, "symmetry": "B1 (∥ a)", "relative_intensity": 35, "raman_active": true, "kinetic_energy": "O 92%"}, {"frequency_cm-1": 477, "symmetry": "A1 (∥ c)", "relative_intensity": 14, "raman_active": true, "kinetic_energy": "O 74%, Ti 26%"}, {"frequency_cm-1": 483, "symmetry": "B2 (∥ b)", "relative_intensity": 0, "raman_active": true, "kinetic_energy": "O 94%"}, {"frequency_cm-1": 511, "symmetry": "B2 (∥ b)", "relative_intensity": 16, "raman_active": true, "kinetic_energy": "O 97%", "motion": "stretches Ti–O"}, {"frequency_cm-1": 571, "symmetry": "A1 (∥ c)", "relative_intensity": 1, "raman_active": true, "kinetic_energy": "O 60%, Ti 39%", "motion": "stretches Ti–O"}, {"frequency_cm-1": 580, "symmetry": "B1 (∥ a)", "relative_intensity": 35, "raman_active": true, "kinetic_energy": "O 96%", "motion": "stretches Ti–O"}, {"frequency_cm-1": 581, "symmetry": "A2", "relative_intensity": null, "raman_active": true, "kinetic_energy": "O 96%", "motion": "stretches Ti–O"}, {"frequency_cm-1": 679, "symmetry": "B2 (∥ b)", "relative_intensity": 6, "raman_active": true, "kinetic_energy": "O 76%, Ti 23%", "motion": "stretches Ti–O"}, {"frequency_cm-1": 712, "symmetry": "A1 (∥ c)", "relative_intensity": 38, "raman_active": true, "kinetic_energy": "O 78%, Ti 22%", "motion": "stretches Ti–O"}, {"frequency_cm-1": 746, "symmetry": "B2 (∥ b)", "relative_intensity": 14, "raman_active": true, "kinetic_energy": "O 93%", "motion": "stretches Ti–O"}]}, "ground_state": {"method": "r²SCAN", "program": "dft", "energy_above_hull_meV_per_atom": 56, "magnetic_order": "none"}, "notes_on_the_results": {"notes": ["The Born charges, as means over directions and each element's atoms, are 2.54 for Sr, 2.27 for Zn, 5.04 for Ti and −2.45 for O. A line's dipole needn't follow from the mean Born charges, since their principal values run from 3.60 to 6.47 for Ti and from −5.44 to −1.27 for O."]}, "run_times": {"this_property": ["r²SCAN DFPT Γ-point phonons, permittivity and Born charges with their ground state (12 atoms, 72 k-points, further k-points of its own for the field's response): 28 s on 16 vCPUs (Intel Xeon)."]}}